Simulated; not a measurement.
{"step": "BHBr2* → BBr2* + H*", "face": "Mo(321)", "about": "Part of a network of reactions for the thermal atomic layer deposition of Mo on itself. The slab was cut from the crystal at rev-vdW-DF2's lattice (a = 3.149 Å), and is 8.2 Å thick, with its lowest 45% of atoms held. It has narrow (110) terraces, between close-packed steps. In rev-vdW-DF2's tests of this slab with Cl, CO and an adatom, a finer k-mesh than the energies' moved an energy of adsorption by up to 0.02 eV (0.9%), a wider cell (where the site was the same) by 0.010 eV (0.5%), and more held layers by 0.007 eV (0.4%), where the percentages are of those energies' mean size.", "method": "Plane-wave PAW DFT in our DFT code. rev-vdW-DF2 made the structures and vibrations, from starts that learned potentials proposed, and r²SCAN+rVV10, optB88-vdW and RPBE are single points on those structures. optB88-vdW is close kin to rev-vdW-DF2, so their agreement shows little, and RPBE has no dispersion, so it binds large fragments too weakly. A star marks what is adsorbed. Each fragment is alone in its cell on a clean face, where a film that grows is crowded and rough. Energies are electronic, with no zero-point energy unless they say so. The slab is Mo66, with its lowest 30 atoms held, in a cell of 1.11 nm² by 25 Å, with a dipole correction. Its k-mesh is 2×2 shifted for structures and 3×3 for energies, which are extrapolated from a Gaussian smearing of 0.2 eV. Each energy had a search for lower electronic states. rev-vdW-DF2's also tested for a magnet, and the other methods have spin only where it found one. Wavenumbers are with the slab held still, so by the reduced mass the stretch of a bond to one of its atoms is too low, by up to about half where that atom is much the lighter. Reactants and products are each at their lowest found, and apart, from runs that aren't among those timed here. Free molecules and solids were relaxed in rev-vdW-DF2 too, in cells and meshes of their own, and each method has one cutoff for them and the slab. Atoms count as bonded within 1.22 times the sum of their covalent radii plus 0.1 Å, and hollows of different stacking aren't told apart.", "search": "The learned potential PET-MAD began 18 scans and 40 guesses with the bonds half made, and refined the lowest, which it also tried at 24 other places. Another learned potential climbed from 32 copies of the lowest tops. DFT tried 3 of the lowest paths, and a lower one may exist. Moves between sites and conformers are taken to be faster than the step. One calculator jumped between all these structures, which is the likely cause of any warning on its trajectory's energy.", "known_errors": ["Against 15 barriers of small molecules on Ru, Rh, Ir and NiAl, derived from measurements (three are those of functionals that match molecular beams, one of them RPBE), the mean absolute error was 0.41 eV (46% of the mean size) in rev-vdW-DF2, 0.50 (55%) in r²SCAN+rVV10, 0.35 (39%) in optB88-vdW and 0.16 (18%) in RPBE. On average rev-vdW-DF2 put the 7 from the gas 0.56 eV (77%) too low, the 5 splittings on the surface 0.29 eV (31%) too low and the 3 recombinations 0.28 eV (22%) too high. In rev-vdW-DF2, 29 differences between them of over 0.2 eV (0.87 on average) were 58% off, and 86% had the right sign. So rev-vdW-DF2 missed our pass mark (0.2 eV and 25%, with differences under 50% off and 85% right in sign). RPBE met it. Trends between faces are barely tested. No measured case had a halogen, a precursor or a large ligand, or was on Mo or a silicide.", "A random 162 steps were searched again on PET-MAD alone, about three times as hard and from another seed. In rev-vdW-DF2 its top was over 0.1 eV lower (about 14% of a typical barrier) in 24, and that much higher in 11. Only 10 of the lower ones were converged saddles that lead to the products, and those were at most 0.5 eV lower.", "As a test of the program alone, VASP made r²SCAN+rVV10 single points on the same structures for 1099 steps of smaller fragments without spin. Its barriers differed from our DFT code's by a mean 0.004 eV (0.6% of their mean size), and by at most 0.03."], "outcome": "The top is a saddle that was converged on DFT's forces, with a negative curvature along its mode. DFT relaxations from its two sides gave the structures before and after it. Those could stop at 0.05 eV/Å, so either may be a shelf and no true minimum.", "top_above_the_reactants_eV": {"rev-vdW-DF2": 0.54, "r²SCAN+rVV10": 0.53, "optB88-vdW": 0.58, "RPBE": 0.54, "range": "0.05 eV, 9% of their mean size (0.05 eV without RPBE)"}, "top_above_the_free_molecule_eV": {"rev-vdW-DF2": -2.31, "r²SCAN+rVV10": -2.64, "optB88-vdW": -2.18, "RPBE": -1.3, "range": "1.34 eV, 64% of their mean size (0.46 eV without RPBE)", "signs": "agree"}, "reaction_energy_eV": {"rev-vdW-DF2": 0.12, "r²SCAN+rVV10": 0.09, "optB88-vdW": 0.13, "RPBE": 0.1, "range": "0.04 eV, 36% of their mean size (0.04 eV without RPBE)", "signs": "agree"}, "rates": {"about": "By transition-state theory, at kT/h over the highest in free energy of the top and the two sides, with no tunnelling, diffusion or count of equivalent paths. Where two fragments meet, a constant is per site, and is to be multiplied by both coverages. The adsorbate's atoms vibrate harmonically on a rigid slab, with imaginary modes and those under 50 cm⁻¹ raised to that, which understates the entropy of what is loosely bound.", "°C": [200, 300, 400], "forward": {"rev-vdW-DF2_zero_point_change_to_the_top_eV": -0.11, "rev-vdW-DF2_prefactor_over_the_top_at_300_°C_per_s": "1.0e+13", "log10_rate_constant_per_s": {"rev-vdW-DF2": [8.3, 9.2, 9.8], "r²SCAN+rVV10": [8.4, 9.3, 9.9], "optB88-vdW": [7.8, 8.8, 9.5], "RPBE": [8.4, 9.2, 9.9], "range": [0.6, 0.5, 0.4], "range_without_RPBE": [0.6, 0.5, 0.4]}}, "backward": {"rev-vdW-DF2_zero_point_change_to_the_top_eV": -0.04, "rev-vdW-DF2_prefactor_over_the_top_at_300_°C_per_s": "7.1e+12", "log10_rate_constant_per_s": {"rev-vdW-DF2": [8.7, 9.5, 10.0], "r²SCAN+rVV10": [8.5, 9.3, 9.8], "optB88-vdW": [8.4, 9.2, 9.8], "RPBE": [8.6, 9.4, 9.9], "range": [0.3, 0.3, 0.2], "range_without_RPBE": [0.3, 0.3, 0.2]}}, "from_the_gas": {"about": "Of an ideal gas that is trapped at every collision, and then either leaves or takes this step, on 15 sites a nm².", "collisions_per_site_and_s_at_10_Pa": [6200.0, 5600.0, 5200.0], "log10_chance_per_collision": {"rev-vdW-DF2": [0.0, 0.0, 0.0], "r²SCAN+rVV10": [0.0, 0.0, 0.0], "optB88-vdW": [0.0, 0.0, 0.0], "RPBE": [0.0, 0.0, 0.0], "range": [0.0, 0.0, 0.0], "range_without_RPBE": [0.0, 0.0, 0.0]}}}, "in_rev-vdW-DF2": {"apart": {"BHBr2*": "Br to 1 Mo; B to 3 Mo; H to 1 Mo; Br to 2 Mo", "BBr2*": "Br to 1 Mo; B to 3 Mo; Br to 2 Mo", "H*": "H to 2 Mo"}, "along_the_path": {"before": {"eV_against_the_top_on_the_structures_mesh": -0.54, "parting_B2–H3_Å": 1.27, "bonded": "Br to 1 Mo; B to 3 Mo; H to 1 Mo; Br to 2 Mo"}, "top": {"eV_against_the_top_on_the_structures_mesh": 0.0, "parting_B2–H3_Å": 1.89, "bonded": "Br to 1 Mo; B to 3 Mo; H to 1 Mo; Br to 2 Mo"}, "after": {"eV_against_the_top_on_the_structures_mesh": -0.45, "parting_B2–H3_Å": 2.97, "bonded": "Br to 1 Mo; B to 3 Mo; H to 2 Mo; Br to 2 Mo"}}, "at_the_top": {"bonds_to_the_slab_Å": {"Br1–Mo(s)": [2.72], "B2–Mo(s)": [2.16, 2.37, 2.52], "H3–Mo(s)": [1.8], "Br4–Mo(s)": [2.75, 2.85]}, "own_bonds_Å": {"Br1–B2": 2.07, "B2–Br4": 2.09}, "bader_charge_e": -1.0, "bader_charges_e": {"Br1": -0.46, "B2": 0.21, "H3": -0.3, "Br4": -0.46}, "work_function_eV": {"clean": 4.45, "with_it": 4.44}, "d_band_centre_of_the_bonded_atoms_when_clean_eV": -0.18, "largest_move_of_a_slab_atom_Å": 0.12, "wavenumbers_cm-1": "847i 48 59 70 104 109 162 311 416 524 548 1613", "structure_Å": "Br1 0.00 0.00 2.75; B2 0.58 -1.42 1.36; H3 2.30 -2.17 1.61; Br4 -0.41 -3.24 1.63; Mo(s) 0.15 0.54 0.09; Mo(s) -0.80 -1.84 -0.69; Mo(s) 2.26 -1.36 0.00; Mo(s) 1.14 -3.80 -0.69"}}, "notes": ["No barrier was sought between the gas and its adsorbed state."], "run_times": ["a search for a fragment's poses with the learned potential PET-MAD (70 atoms): 427 s on 16 vCPUs (Intel Xeon).", "a search for a step's saddles with the learned potential PET-MAD (70 atoms): 528 s on 16 vCPUs (Intel Xeon).", "rev-vdW-DF2 search for a saddle and its ends in our DFT code, with the learned potential PET-MAD choosing the steps, 2 runs (70 atoms): 811 to 1,159 s each on 16 vCPUs (AMD EPYC, Intel Xeon).", "rev-vdW-DF2 relaxation of a slab in our DFT code (66 atoms): 29 s on 16 vCPUs (AMD EPYC).", "rev-vdW-DF2 single point on a slab in our DFT code, with a search for lower electronic states, 3 runs (66 to 70 atoms): 16 to 643 s each on 16 vCPUs (AMD EPYC).", "r²SCAN+rVV10 single point on a slab in our DFT code, with a search for lower electronic states, 2 runs (66 to 70 atoms): 117 to 187 s each on 16 vCPUs (AMD EPYC).", "optB88-vdW single point on a slab in our DFT code, with a search for lower electronic states, 2 runs (66 to 70 atoms): 36 to 56 s each on 16 vCPUs (AMD EPYC).", "RPBE single point on a slab in our DFT code, with a search for lower electronic states, 2 runs (66 to 70 atoms): 34 to 91 s each on 16 vCPUs (AMD EPYC, Intel Xeon).", "searches for saddles and their ends with a learned potential, and not DFT (70 atoms): 32 s on one shared H100.", "rev-vdW-DF2 force constants of an adsorbate by finite differences in our DFT code (70 atoms): 361 s on 16 vCPUs (AMD EPYC)."]}